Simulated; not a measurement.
{"formula": "Cs5P5Se12", "space_group": "P-4", "property": "relaxed structure and ground state", "method": {"name": "PBE0", "program": "dft", "in_general": "The crystal is relaxed with density functional theory in a plane-wave PAW code, using PBE0, a hybrid functional with a quarter of exact exchange, with spin. DFT starts from a learned potential's guess (PET-MAD or PET-OMat) where that lies near the starting structure, and from the starting structure too where the guess goes far. A few collinear magnetic orders are tried wherever a moment survives, and the relaxation keeps the starting symmetry unless such an order lowers it. All this is at 0 K, for perfectly ordered crystals, without zero-point energy, spin–orbit coupling, a Hubbard U or long-range dispersion forces. Here r²SCAN relaxes each crystal first and searches its magnetic orders. PBE0 then relaxes it again on a coarser k-mesh, and its energy is corrected to the usual mesh by the change that r²SCAN shows between the two. In HSE06, where we tested it, that leaves an error of about 2 meV per atom in an insulator, and up to 20 in a metal. Where both functionals give a crystal no moments and a gap of over 0.15 eV, and r²SCAN shows that the coarser mesh displaces its structure, that is corrected in the same way.", "caveats": ["PBE0 is meant for wide gaps. In our tests, those that it put under 5 eV were 0.5 eV too wide on average, though ZnO's and AgCl's were a little too narrow."]}, "values": {"volume_Å3_per_atom": 35.71, "density_g_per_cm3": 3.73, "formation_energy_eV_per_atom": -0.709, "band_gap_eV": 3.06, "least_direct_gap_eV": 3.24, "magnetic_order": "none"}, "structure": {"cell": {"a": 14.294, "c": 7.691}, "sites": [["Cs", "2e", 0, 0, 0.2477], ["Cs", "4h", 0.0342, 0.3185, 0.2526], ["Cs", "4h", 0.3055, 0.3451, 0.7193], ["P", "2g", 0, 0.5, 0.7426], ["P", "4h", 0.1097, 0.741, 0.7455], ["P", "4h", 0.1957, 0.6079, 0.73], ["Se", "4h", 0.0333, 0.3185, 0.7442], ["Se", "4h", 0.1224, 0.5206, 0.9378], ["Se", "4h", 0.1433, 0.8209, 0.5147], ["Se", "4h", 0.1437, 0.8117, 0.9854], ["Se", "4h", 0.166, 0.5417, 0.4846], ["Se", "4h", 0.3385, 0.6271, 0.7975]], "relaxed_in": "PBE0", "starting_structure": "a measured one from the Crystallography Open Database", "before_relaxation": {"space_group": "P-4", "cell": {"a": 13.968, "c": 7.546}, "sites": [["Cs", "2e", 0, 0, 0.2477], ["Cs", "4h", 0.0355, 0.324, 0.2544], ["Cs", "4h", 0.3124, 0.3453, 0.7288], ["P", "2g", 0, 0.5, 0.754], ["P", "4h", 0.1125, 0.7436, 0.7463], ["P", "4h", 0.1994, 0.6076, 0.7322], ["Se", "4h", 0.0355, 0.3129, 0.7479], ["Se", "4h", 0.1275, 0.5222, 0.9526], ["Se", "4h", 0.1473, 0.822, 0.5089], ["Se", "4h", 0.1492, 0.8144, 0.991], ["Se", "4h", 0.1651, 0.5356, 0.4867], ["Se", "4h", 0.3466, 0.6302, 0.7868]]}}, "measured": ["Measured at 292 K: a = 13.968 Å and c = 7.546 Å (Chung et al., Chemical Communications, 2007; COD 7102351). The relaxed volume is 6.7% larger. In the measured cell, the relaxed fractional coordinates put every atom within 0.15 Å of its measured place."], "notes_on_the_results": {"notes": ["Relaxed Cs₅P₅Se₁₂: space group P-4, 44 atoms in the primitive cell, 35.71 Å³ per atom, 3.73 g/cm³", "Neighbours: Cs1 has 8 Se at 3.75 to 3.94 Å, 2 Cs at 3.81 and 3.88 Å and 2 P at 4.02 Å [2 more Se at 4.58 Å]. Cs2 has 10 Se at 3.71 to 4.11 Å [1 more Se at 4.87 Å]. Cs3 has 9 Se at 3.71 to 4.10 Å [1 more Se at 4.82 Å]. P1 has 4 Se (2 at 2.32 and 2 at 2.64 Å, the nearest two 100° apart). P2 has 3 Se (2 at 2.16 and 1 at 2.21 Å), 1 P at 2.27 Å and 1 Cs at 4.02 Å. P3 has 3 Se (1 at 2.12, 1 at 2.15 and 1 at 2.28 Å) and 1 P at 2.27 Å. Se1 has 2 P at 2.21 and 2.64 Å (102° apart) and 3 Cs (1 at 3.78 and 2 at 3.91 Å). Se2 has 2 P at 2.28 and 2.32 Å (88° apart) and 3 Cs (1 at 3.97, 1 at 4.00 and 1 at 4.02 Å). Se3 and Se4 have 1 P at 2.16 Å and 5 Cs at 3.71 to 4.03 Å. Se5 has 1 P at 2.15 Å and 4 Cs at 3.71 to 4.11 Å. Se6 has 1 P at 2.12 Å and 3 Cs (1 at 3.84, 1 at 4.09 and 1 at 4.10 Å).", "Formation energy: −0.709 eV per atom, from bcc Cs (space group Im-3m), black P (space group Cmce; measured enthalpies usually start from red P or else from white P, which lies higher) and trigonal Se (space group P3_121).", "Magnetism: no moments.", "r²SCAN had relaxed the crystal to 34.85 Å³ per atom.", "Band gap (PBE0): 3.06 eV, indirect, from Γ to M. The least direct gap is 3.24 eV, at M. On this structure r²SCAN's gap is 1.90 eV, and its least direct gap is 2.05 eV. PBE0 is meant for wide gaps. In our tests, those that it put under 5 eV were 0.5 eV too wide on average, though ZnO's and AgCl's were a little too narrow."]}, "run_times": {"this_calculation": ["The learned potential PET-MAD, first guess at the structure, which DFT may not use (44 atoms): 14 s on 4 vCPUs (AMD EPYC).", "r²SCAN single point, 3 runs (44 atoms): from 22 s to 40 s (both of those: 24 k-points) on 16 vCPUs (AMD EPYC), summing to 86 s.", "r²SCAN single point (44 atoms, 4 k-points): 53 s on 4 vCPUs (Intel Xeon).", "r²SCAN relaxation (44 atoms, 8 k-points, 7 steps): 72 s on 16 vCPUs (AMD EPYC).", "PBE0 relaxation (44 atoms, 4 k-points, 9 steps): 3.5 min on 32 vCPUs (AMD EPYC).", "r²SCAN single point with band energies, 2 runs (44 atoms, 8 k-points): 36 s (bands at 11 k-points) and 61 s (bands at 6 k-points) on 16 vCPUs.", "PBE0 single point with band energies (44 atoms, 4 k-points, bands at 1 k-point): 1.7 min on 32 vCPUs (AMD EPYC).", "Together these used 4.0 vCPU-hours."]}}